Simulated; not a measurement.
{"formula": "RbPr2CuS4", "space_group": "Cmcm", "property": "effective masses", "method": {"name": "r²SCAN+rVV10 without spin–orbit coupling or phonons, as the bare bands' conductivity masses, averaged over each edge's carriers at 300 K", "program": "Our DFT code and BoltzTraP2 26.3.1"}, "notes": ["A carrier's mass is the harmonic mean over directions.", "The distance to the next band is the least at one k-point, among the states within 0.1 eV of the edge.", "Real 4f levels, which are left out, can lie within the gap, and then take the place of a band edge.", "Coordinates of k are in the reciprocal axes of the conventional cell.", "The remaining notes are on the crystal's structure and ground state.", "Pr is calculated as trivalent, with its 4f electrons held in the core, so their moment and levels are left out. Its PAW file is pslibrary's, regenerated with an added f projector that was set by agreement with VASP.", "r²SCAN+rVV10 puts Cu's and Ag's filled d levels too high, so such a compound's gap is typically 0.6 to 1.1 eV too narrow, and can close."], "caution": "Some of these results are doubtful; see the notes after them.", "values": {"electron_mass_mₑ": 0.63, "electron_masses_by_direction_mₑ": {"along a": 0.32, "along b": 0.88, "along c": 2.1}, "electron_density_of_states_mass_mₑ": 0.82, "effective_density_of_conduction_states_at_300_K_per_cm3": 1.9e+19, "conduction_bottom_at": "zone-boundary point k = (0, 1, 0)", "distance_to_the_next_conduction_band_eV": 0.0, "hole_mass_mₑ": 1.7, "hole_masses_by_direction_mₑ": {"along a": 0.84, "along c": 2.5, "along b": 7.2}, "hole_density_of_states_mass_mₑ": 1.9, "effective_density_of_valence_states_at_300_K_per_cm3": 6.8e+19, "valence_top_at": "Γ", "distance_to_the_next_valence_band_eV": 0.0}, "structure": {"cell": {"a": 4.095, "b": 14.116, "c": 14.052}, "sites": [["Rb", "4c", 0, 0.1049, 0.25], ["Pr", "8f", 0, 0.3652, 0.061], ["Cu", "4c", 0, 0.8351, 0.25], ["S", "4a", 0, 0, 0], ["S", "4c", 0, 0.4246, 0.25], ["S", "8f", 0, 0.2618, 0.6153]], "relaxed_in": "r²SCAN+rVV10", "starting_structure": "a calculated one, made by putting other elements into a structure from the Materials Project or the Crystallography Open Database and relaxing it with the learned potential PET-OMat"}, "ground_state": {"method": "r²SCAN+rVV10", "program": "our DFT code", "energy_above_hull_meV_per_atom": 0, "magnetic_order_without_4f_moments": "none"}, "notes_on_the_results": {"notes": ["The gap of these bands, 1.00 eV, is well under HSE06's, 1.77, so their edges may be other states than the real ones, or have other shapes."], "on_the_method": {"known_error": "These bands' gap is far from HSE06's, which our tests don't cover, and a light band's mass can then be off by a factor of two or more."}}, "run_times": {"this_property": ["Our DFT code, r²SCAN+rVV10 single point with band energies, 6 runs (16 atoms, 24 k-points): from 6 s (bands at 68 k-points) to 41 s (bands at 171 k-points) on 16 vCPUs, summing to 2.7 min.", "BoltzTraP2, band interpolation and Boltzmann transport (16 atoms, 7 bands, 488 irreducible k-points): 16 s on 4 vCPUs (Intel Xeon).", "Together these used 44 vCPU-minutes."]}}